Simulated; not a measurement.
{"formula": "Ca4Zn3F14", "space_group": "P-62m", "property": "electronic permittivity and Born charges", "method": {"name": "HSE06 perturbation theory, with the ions held, on the structure from r²SCAN", "program": "dft", "known_error": "In our tests of HSE06 on 19 crystals without moments, the electronic permittivity was typically 2% from the measured one, and at worst 35% too low."}, "notes": ["The indices and the reflectance, at normal incidence, hold well below the gap and above the vibrations, and the polarisability is by Clausius and Mossotti's relation. A single permittivity is a mean over directions, and the single index and the reflectance follow from the mean electronic permittivity. The principal indices are listed lowest first, and the birefringence is their spread.", "Tensors have x along a and y in the plane of a and b, and a Born tensor is that of the atom at its site's listed position, with a row for each direction of the field. An element's sites are numbered in the structure's order.", "The structure's stability wasn't tested in HSE06.", "The remaining notes are on the crystal's structure and ground state.", "The gap of a halide in r²SCAN is typically 25 to 35% too narrow, by our tests."], "values": {"electronic_permittivity": 2.28, "refractive_index": 1.51, "principal_refractive_indices": [1.504, 1.512, 1.512], "birefringence": 0.007, "reflectance_below_the_gap": 0.041, "electronic_polarisability_Å3_per_formula_unit": 17.8, "electronic_permittivity_tensor": [[2.28, 0, 0], [0, 2.28, 0], [0, 0, 2.26]], "born_charges_e": [{"site": "Ca1", "mean": 2.43, "tensor": [[2.51, 0.01, 0], [-0.01, 2.51, 0], [0, 0, 2.28]]}, {"site": "Ca2", "mean": 2.35, "tensor": [[2.28, 0, 0], [0, 2.28, 0], [0, 0, 2.49]]}, {"site": "Zn", "mean": 2.27, "tensor": [[2.26, 0, 0], [0, 2.37, 0], [0, 0, 2.17]]}, {"site": "F1", "mean": -1.13, "tensor": [[-1.33, 0.03, 0], [-0.03, -1.33, 0], [0, 0, -0.72]]}, {"site": "F2", "mean": -1.19, "tensor": [[-1.35, 0, 0], [0, -1.11, 0], [0, 0, -1.11]]}, {"site": "F3", "mean": -1.24, "tensor": [[-1.29, 0, 0], [0, -1.4, 0], [0, 0, -1.02]]}, {"site": "F4", "mean": -1.14, "tensor": [[-1.04, 0, 0.06], [0, -1.0, 0], [0.05, 0, -1.37]]}]}, "structure": {"cell": {"a": 6.436, "c": 6.964}, "sites": [["Ca", "2c", "1/3", "2/3", 0], ["Ca", "2e", 0, 0, 0.2288], ["Zn", "3g", 0.4128, 0, 0.5], ["F", "2d", "1/3", "2/3", 0.5], ["F", "3f", 0.7365, 0, 0], ["F", "3g", 0.7671, 0, 0.5], ["F", "6i", 0.3862, 0, 0.2192]], "relaxed_in": "r²SCAN", "starting_structure": "a guess, made by putting other elements into another crystal's structure, and relaxing or resizing it with learned potentials"}, "ground_state": {"method": "r²SCAN", "program": "dft", "energy_above_hull_meV_per_atom": 46, "magnetic_order": "none"}, "run_times": {"this_property": ["HSE06 single point (21 atoms, 3×3×3 k-mesh): 12 s on 16 vCPUs (AMD EPYC).", "HSE06 DFPT permittivity and Born charges with their ground state (21 atoms, 3×3×3 k-mesh, further k-points of its own for the field's response): 59 s on 16 vCPUs (AMD EPYC).", "Together these used 19 vCPU-minutes."]}}